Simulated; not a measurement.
{"formula": "CsY2InSe4", "space_group": "P-6m2", "property": "relaxed structure and formation energy", "method": {"name": "r²SCAN+rVV10", "program": "dft"}, "notes": ["A learned potential took the relaxation's first steps, and DFT finished it. No distortion of lower symmetry was looked for, except any that an order of spins or orbitals brings, so the crystal may be unstable against one.", "The hull is built from a list of measured and predicted phases of these elements, in the same method. Most of those were relaxed by a learned potential and then loosely by DFT, which in a few left the potential's cell as it was.", "In our tests the cohesive energies of 22 transition metals missed by 0.4 eV per atom on average, and a compound carries its elements' errors in proportion.", "A label such as Se1 counts that element's sites, in the structure's order.", "The formation energy is relative to bcc Cs, hcp Y (ferromagnetic in r²SCAN+rVV10, unlike the real metal; the moments lower that metal by about 40 meV per Y atom), fcc In and trigonal Se.", "Our list of phases has no other structure of this formula, so none was compared.", "The gap in r²SCAN+rVV10 is typically 20 to 30% too narrow, by our tests."], "structure": {"cell": {"a": 4.156, "c": 16.01}, "sites": [["Cs", "1a", 0, 0, 0], ["Y", "2h", "1/3", "2/3", 0.2612], ["In", "1f", "2/3", "1/3", 0.5], ["Se", "2g", 0, 0, 0.3606], ["Se", "2i", "2/3", "1/3", 0.1627]], "relaxed_in": "r²SCAN+rVV10", "before_relaxation": {"source": "a calculated one from the Open Quantum Materials Database", "space_group": "P-6m2", "cell": {"a": 4.201, "c": 16.132}, "sites": [["Cs", "1a", 0, 0, 0], ["Y", "2h", "1/3", "2/3", 0.2601], ["In", "1f", "2/3", "1/3", 0.5], ["Se", "2g", 0, 0, 0.359], ["Se", "2i", "2/3", "1/3", 0.1621]]}}, "values": {"formation_energy_eV_per_atom": -1.77, "energy_above_hull_meV_per_atom": 36, "cohesive_energy_eV_per_atom": 4.64, "band_gap_eV": 1.44, "gap_is_direct": false, "least_direct_gap_eV": 2.26, "density_g_per_cm3": 5.14, "volume_Å3_per_atom": 29.93, "magnetic_order": "none", "dimensions_of_bonding": 3, "is_polar": false, "nearest_neighbours_Å": {"Y–Se": 2.87, "In–Se": 3.28, "Cs–Se": 3.54}, "neighbours": {"Cs": "6 Se at 3.54 Å [distorted CsSe₆ trigonal prism]", "Y": "6 Se (3 at 2.87 and 3 at 2.88 Å) [YSe₆ octahedron]", "In": "6 Se at 3.28 Å [InSe₆ trigonal prism]", "Se1": "3 Y at 2.88 Å and 3 In at 3.28 Å", "Se2": "3 Y at 2.87 Å and 3 Cs at 3.54 Å"}, "lowest_mixture_of_other_formulas": [{"formula": "CsY3Se5", "space_group": "Pnma", "share_of_atoms": 0.75, "formation_energy_eV_per_atom": -2.151, "structure_is_by_analogy": true}, {"formula": "CsInSe2", "space_group": "C2/c", "share_of_atoms": 0.167, "formation_energy_eV_per_atom": -1.158, "structure_is_from": "the Materials Project"}, {"formula": "In", "share_of_atoms": 0.083}], "energy_above_that_mixture_meV_per_atom": 36}, "notes_on_the_results": {"notes": ["Through its 6 Se, Y shares edges with 6 Y and 3 In, and corners with 3 In. Through its 6 Se, In shares edges with 6 Y and 6 In, and corners with 6 Y. That count leaves out Cs.", "No moments survive from a start with parallel spins.", "The band gap is indirect, from A to M. The least direct gap lies at A."], "on_the_method": {"known_error": "On compounds with a large volume per atom in our tests, it missed measured formation enthalpies by 0.06 eV per atom and volumes by 1.7% on average. Its competing phases and elements may have used any of our builds. Put on one zero, their energies agreed within 0.13 meV per atom in nine of ten, but about one magnetic run in fifty ended in another state."}}, "run_times": {"relaxation_and_ground_state": ["The learned potential PET-MAD, first guess at the structure, which DFT may not use (8 atoms): 14 s on 4 vCPUs (AMD EPYC).", "r²SCAN+rVV10 single point (8 atoms, 72 k-points, spin-polarised): 22 s on 4 vCPUs (Intel Xeon).", "r²SCAN+rVV10 relaxation (8 atoms, 72 k-points, 5 steps): 26 s on 4 vCPUs (Intel Xeon).", "r²SCAN+rVV10 relaxation (8 atoms, 243 k-points, 3 steps): 4 s on 16 vCPUs (AMD EPYC).", "r²SCAN+rVV10 single point with band energies, 2 runs (8 atoms, 72 k-points): 19 s (bands at 15 k-points) and 24 s (bands at 48 k-points) on 4 vCPUs (Intel Xeon).", "Together these used 8.1 vCPU-minutes."]}}